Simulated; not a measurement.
{"formula": "Ta3TeBr4Cl3", "space_group": "P3m1", "property": "spin–orbit splittings at the band edges", "method": {"name": "r²SCAN with spin–orbit coupling", "program": "dft", "known_error": "In our tests on 11 semiconductors with no atom heavier than tellurium, r²SCAN's split-off energies were typically 5% under the measured ones (in Carrier and Wei, arXiv:cond-mat/0403409), while its gaps are usually too narrow, and its spin splittings have had only one test against measurement (Sakano et al., arXiv:1205.3005)."}, "notes": ["The bands, and so the gap, were made self-consistent with spin–orbit coupling, with no atom moved.", "Coordinates of k are in the reciprocal axes of the conventional cell."], "caution": "The crystal's structure or ground state is in some doubt; see the notes after the results.", "structure": {"cell": {"a": 7.07, "c": 6.655}, "sites": [["Ta", "3d", 0.135, 0.865, 0], ["Te", "1a", 0, 0, 0.3202], ["Br", "1b", "1/3", "2/3", 0.7782], ["Br", "3d", 0.5014, 0.4986, 0.2089], ["Cl", "3d", 0.8361, 0.1639, 0.7665]], "relaxed_in": "r²SCAN+rVV10", "starting_structure": "a calculated one, made by putting other elements into a structure from the Materials Project or the Crystallography Open Database and relaxing it with the learned potential PET-OMat"}, "values": {"r²SCAN_gap_without_the_coupling_eV": 0.96, "r²SCAN_gap_with_the_coupling_eV": 0.96, "valence_top_at": "near k = (0.44, 0, 0.06)", "conduction_bottom_at": "near k = (0.46, 0, 0)", "valence_spin_splitting_meV": 21, "valence_spin_splitting_coefficient_α_eV_Å": 0.12, "conduction_spin_splitting_meV": 9, "conduction_spin_splitting_coefficient_α_eV_Å": 0.11}, "ground_state": {"method": "r²SCAN+rVV10", "program": "dft", "energy_above_hull_meV_per_atom": 1, "magnetic_order": "none"}, "notes_on_the_results": {"notes": ["Without the coupling, neither edge is a threefold level that lies clear of the other bands, so no split-off energy is given.", "Spins at the valence edge: the band's two branches lie 21 meV apart. The edge lies 0.087 Å⁻¹ from M, where time reversal makes them meet, and 5.3 meV higher than the band there. Near M they part by 2αk, with a linear coefficient α of 0.12 eV Å roughly along [2 1 −2] and next to nothing across it. The spins keep mostly to one axis, along [0 1 0]. Their component along it makes up 96% of their squared length, with each direction of k weighted by its splitting squared. The points that are equivalent to it, or nearly, have other axes, and over them all the share is 50%. Rashba's pattern makes up 34% of the spins' squared length, with the same weights.", "Spins at the conduction edge: the band's two branches lie 9.4 meV apart. The edge lies 0.043 Å⁻¹ from M, where time reversal makes them meet, and 2.2 meV lower than the band there. Near M they part by 2αk, with a linear coefficient α of 0.11 eV Å roughly along [2 1 0], under 0.05 along [0 1 0], and next to nothing at right angles to both. The spins keep mostly to one axis, along [0 1 0]. Their component along it makes up 91% of their squared length, with each direction of k weighted by its splitting squared. The points that are equivalent to it, or nearly, have other axes, and over them all the share is 48%. Rashba's pattern makes up 74% of the spins' squared length, with the same weights.", "The remaining notes are on the crystal's structure and ground state.", "At its size, the gap in r²SCAN+rVV10 is typically 20 to 40% too narrow, by our tests, and can be under half the real one."]}, "run_times": {"this_property": ["r²SCAN single point, 2 runs (11 atoms): 11 s (48 k-points) and 19 s (144 k-points) on 4 vCPUs (Intel Xeon).", "r²SCAN single point with band energies (11 atoms, 5×5×5 k-mesh, bands at 74 k-points): 14 s on 16 vCPUs (Intel Xeon).", "r²SCAN single point with band energies (11 atoms, 5×5×5 k-mesh, bands at 18 k-points): 25 s on 4 vCPUs (Intel Xeon).", "r²SCAN+SOC single point with band energies (11 atoms, 4×4×4 k-mesh, with a search for the band edges over many further k-points): 19 s on 16 vCPUs (AMD EPYC).", "Together these used 12 vCPU-minutes."]}}